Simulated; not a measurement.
{"formula": "MnAu2F8", "space_group": "P2_1/c", "property": "band gap and magnetic moments under pressure", "method": {"name": "r²SCAN+U (U = 1.7 eV on Mn), from cells of slightly less and more volume with the shape and atoms relaxed, at 0 K", "program": "dft", "known_error": "In our tests of r²SCAN on nine mostly stiff crystals without moments, the gap's dE/d ln V was on average 1.0 eV from the measured one and its dE/dP 7 meV per GPa, though a soft crystal's error per GPa can be many times that, and those tests say nothing of a magnet's slopes."}, "notes": ["The slopes leave out spin–orbit coupling, which can change them.", "The remaining notes are on the crystal's structure and ground state.", "In our tests on five chlorides and bromides, the gap in r²SCAN with a U was up to 1.5 eV too narrow. We have tested no fluoride, whose gap may be several eV too narrow.", "r²SCAN+U can choose the wrong magnetic order, or give one to a crystal that really has none."], "values": {"gap_slope_with_pressure_meV_per_GPa": -64.0, "gap_slope_with_log_volume_eV": 1.38, "least_direct_gap_slope_with_log_volume_eV": 1.4, "log_moment_slope_with_log_volume": 0.01, "hydrostatic_bulk_modulus_GPa": 21.5}, "structure": {"cell": {"a": 5.644, "b": 5.527, "c": 11.07, "beta": 110.07}, "sites": [["Mn", "2a", 0, 0, 0], ["Au", "4e", 0.3681, 0.2008, 0.3358], ["F", "4e", 0.0715, 0.1012, 0.1928], ["F", "4e", 0.1732, 0.2004, 0.4524], ["F", "4e", 0.3325, 0.6963, 0.5238], ["F", "4e", 0.4417, 0.6974, 0.2777]], "relaxed_in": "r²SCAN+U (U = 1.7 eV on Mn)", "starting_structure": "a guess, made by putting other elements into another crystal's structure, and relaxing or resizing it with learned potentials"}, "ground_state": {"method": "r²SCAN+U", "program": "dft", "energy_above_hull_meV_per_atom": 14, "band_gap_eV": 1.51, "band_gap_with_spin_orbit_eV": 1.56, "magnetic_order": "antiferromagnetic"}, "notes_on_the_results": {"notes": ["With 2% less and more volume (steps of 0.02 in ln V), and the shape and atoms relaxed, in the same magnetic order, the pressure changes by +0.47 and −0.39 GPa, which is a bulk modulus of 21.5 GPa. Each 1% of volume changes a by 0.20%, b by 0.51% and c by 0.29%, and the angles too.", "The r²SCAN+U gap changes by −29 meV when squeezed and by +26 meV when stretched, so dE/d ln V is 1.38 eV and dE/dP is −64.0 meV per GPa.", "The least direct gap changes by −29 meV when squeezed and by +26 meV when stretched, so its dE/d ln V is 1.40 eV and its dE/dP is −65.1 meV per GPa.", "The integral of the spin density's size, which is 0.45 μB per atom, changes by −0.02% when squeezed and by +0.02% when stretched, so d ln m/d ln V is 0.01."]}, "run_times": {"this_property": ["r²SCAN+U relaxation in a fixed cell, 9 runs (44 atoms, 72 k-points, spin-polarised): from 61 s (2 steps) to 2.3 min (5 steps) on 16 vCPUs (AMD EPYC), summing to 14 min.", "r²SCAN+U single point with band energies, 3 runs (44 atoms, 72 k-points, bands at 26 k-points, spin-polarised): 49 to 66 s each on 16 vCPUs (AMD EPYC), summing to 2.8 min.", "Together these used 4.6 vCPU-hours."]}}